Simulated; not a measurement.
{"formula": "Ba2In5As5", "space_group": "Pnma", "property": "band gap under pressure", "method": {"name": "r²SCAN+rVV10, from cells of slightly less and more volume with the shape and atoms relaxed, at 0 K", "program": "dft", "known_error": "In our tests of r²SCAN on nine mostly stiff crystals without moments, the gap's dE/d ln V was on average 1.0 eV from the measured one and its dE/dP 7 meV per GPa, though a soft crystal's error per GPa can be many times that."}, "caution": "Some of these results are doubtful; see the notes after them.", "structure": {"cell": {"a": 17.58, "b": 4.297, "c": 18.003}, "sites": [["Ba", "4c", 0.0204, 0.25, 0.1212], ["Ba", "4c", 0.0423, 0.25, 0.6308], ["In", "4c", 0.1577, 0.25, 0.3118], ["In", "4c", 0.1729, 0.25, 0.9417], ["In", "4c", 0.2893, 0.25, 0.6269], ["In", "4c", 0.3116, 0.25, 0.279], ["In", "4c", 0.329, 0.25, 0.9719], ["As", "4c", 0.0822, 0.25, 0.4428], ["As", "4c", 0.1036, 0.25, 0.8093], ["As", "4c", 0.3042, 0.25, 0.1258], ["As", "4c", 0.3861, 0.25, 0.5118], ["As", "4c", 0.3935, 0.25, 0.7366]], "relaxed_in": "r²SCAN+rVV10", "starting_structure": "a measured one from the Crystallography Open Database"}, "values": {"gap_slope_with_pressure_meV_per_GPa": 9.0, "gap_slope_with_log_volume_eV": -0.42, "least_direct_gap_slope_with_log_volume_eV": -0.42, "hydrostatic_bulk_modulus_GPa": 46.8}, "ground_state": {"method": "r²SCAN+rVV10", "program": "dft", "energy_above_hull_meV_per_atom": 0, "band_gap_eV": 0.39, "magnetic_order": "none"}, "notes_on_the_results": {"notes": ["With 1% less and more volume (steps of 0.01 in ln V), and the shape and atoms relaxed, the pressure changes by +0.48 and −0.46 GPa, which is a bulk modulus of 46.8 GPa. Each 1% of volume changes a by 0.40%, b by 0.27% and c by 0.33%.", "The r²SCAN+rVV10 gap changes by +4 meV when squeezed and by −5 meV when stretched, so dE/d ln V is −0.42 eV and dE/dP is 9.0 meV per GPa.", "The gap stays direct, so the least direct gap has nearly the same slope.", "A slope of under 1 eV in the volume is within the method's error, so even its sign is unsure.", "The remaining notes are on the crystal's structure and ground state.", "In r²SCAN+rVV10, a gap as narrow as this crystal's is often half the real one, or less."]}, "run_times": {"this_property": ["r²SCAN+rVV10 relaxation in a fixed cell, 6 runs (48 atoms, 32 k-points): from 30 s (1 step) to 2.6 min (5 steps) on 16 vCPUs, summing to 9.8 min.", "r²SCAN+rVV10 single point with band energies, 3 runs (48 atoms, 16 k-points): from 53 s (bands at 18 k-points) to 83 s (bands at 24 k-points) on 16 vCPUs (Intel Xeon), summing to 3.2 min.", "Together these used 3.5 vCPU-hours."]}}